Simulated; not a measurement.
{"formula": "Sc4MnZn3", "space_group": "P4/mmm", "property": "magnetocrystalline anisotropy and orbital moments", "method": {"name": "r²SCAN with spin–orbit coupling, in the projected form, by second variation, summed by tetrahedra", "program": "dft", "known_error": "On 20 ferromagnetic metals in our tests, given their measured structures and orders, it had the measured easy direction for 16 and the anisotropy constant within a factor of two for 10, but another order can reverse its sign. r²SCAN has no unique form for spins that can tilt. On 60 random magnets with small cells, in the DFT code but with smearing, older PAW data and coarser k-meshes, the spin–orbit part in its multicollinear form, which we trust less, differed from the projected form's by a median of 21%, and had the other sign for 6. In the projected form, second variation came within 10% of self-consistent runs for 56 of the 58 of those that had both."}, "notes": ["These values belong to the calculated collinear order, which may well not be the real one, and another order would have others.", "The anisotropy is for 0 K, and includes the dipolar energy. We haven't tested the orbital moments against measurements.", "An element's sites are numbered as they come in the structure.", "The remaining notes are on the crystal's structure and ground state.", "r²SCAN can give a metal moments that are too large, or that the real one lacks, and can choose the wrong order."], "caution": "The crystal's structure or ground state is in some doubt; see the notes after the results.", "values": {"anisotropy_constant_MJ_per_m3": -0.063, "anisotropy_energy_meV_per_magnetic_atom": -0.059, "easy_plane_at_right_angles_to": "c", "direction_is_clear_of_the_k_point_error": true, "field_that_turns_it_out_of_the_plane_T": 0.72, "spin_magnetisation_T": 0.22, "orbital_moments_μB": {"spins along c": {"Mn": 0.013}, "spins along a": {"Mn": 0.013}}}, "structure": {"cell": {"a": 3.341, "c": 13.42}, "sites": [["Sc", "2g", 0, 0, 0.1268], ["Sc", "2g", 0, 0, 0.3759], ["Mn", "1c", 0.5, 0.5, 0], ["Zn", "1d", 0.5, 0.5, 0.5], ["Zn", "2h", 0.5, 0.5, 0.2511]], "relaxed_in": "r²SCAN", "starting_structure": "a calculated one from the Alexandria database"}, "ground_state": {"method": "r²SCAN", "program": "dft", "energy_above_hull_meV_per_atom": 22, "magnetic_order": "ferromagnetic", "kind_of_order_is_decided_in_this_method": false}, "notes_on_the_results": {"notes": ["Spin–orbit coupling is added to the collinear state by second variation. In r²SCAN the spin moments within atomic spheres are Sc1 −0.27, Mn 3.84 μB.", "The spins lie in the plane at right angles to c. Along c they cost 0.059 meV per magnetic atom more, so K = −0.063 MJ/m³, to within about 0.007 from the k-points and how they are summed.", "In meV per magnetic atom, the energy along a less that along c is made of +0.035 from spin–orbit coupling in second variation with smearing, −0.003 from removing the smearing and −0.091 from the dipolar fields between the atoms (without a sample's shape). Half the change in each element's spin–orbit energy is Sc −0.013, Mn +0.042, Zn +0.007. That splits what two elements cause together equally between them, and would add up to the first part if second order were exact.", "Orbital moments are means over a site's atoms, projected on orthogonalised (Löwdin) atomic orbitals, in second variation, and positive where parallel to the atom's spin.", "As a magnet it has no easy axis, and so no magnetic hardness.", "The dipolar part is summed over the spin density of the run without spin–orbit coupling. It leaves out each atom's field on itself, taking an atom to be all the points that lie nearest to it. With touching spheres as the atoms, it would be −0.088 meV per magnetic atom, in place of −0.091.", "In its projected form, r²SCAN sees the spin density only along the direction that is being tested, so a tilt of the spins away from that direction has no exchange field.", "The finest k-mesh has 2,904 points. The directions' energies are summed on it by tetrahedra, which have no smearing but converge more slowly with the k-mesh. The density, the spin and orbital moments and the elements' shares have a Gaussian smearing of 0.1 eV. The PAW data and the cutoff, of 528 eV, are the defaults of the DFT code.", "The remaining notes are on the crystal's structure and ground state.", "The magnetic order is undecided, since the lowest states are too close to rank with confidence."]}, "run_times": {"this_property": ["r²SCAN single point (8 atoms, 363 k-points, spin-polarised): 48 s on 4 vCPUs (Intel Xeon).", "NumPy and SciPy, dipolar sum over the spin density: 7 s on 4 vCPUs (Intel Xeon).", "r²SCAN single point with force-theorem magnetic anisotropy, continued from the converged state (8 atoms, 363 k-points, 2,904-point k-mesh for the non-self-consistent bands, spin-polarised): 6.1 min on 4 vCPUs (Intel Xeon).", "Together these used 28 vCPU-minutes."]}}